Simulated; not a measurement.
{"formula": "La2Ga2Si", "space_group": "Cmcm", "property": "plasma frequency and Fermi velocity", "method": {"name": "r²SCAN", "program": "The DFT code and BoltzTraP2 26.3.1", "known_error": "In our tests on 28 metals, its plasma frequencies missed the measured ones by 13% in the median and were mostly too high, most of all in the magnets Fe and FeSn, at 1.7 and 2.6 times the measured."}, "notes": ["BoltzTraP2 interpolated the bands from 440 irreducible k-points. The sums over the Fermi surface are at 300 K, without spin–orbit coupling. The plasma frequency is Drude's, unscreened. All electrons are taken to have one mean free path λ, which isn't calculated. Correlations that make electrons heavier are left out.", "These are the figures of the magnetic order that is given, and can change much with that order.", "The remaining notes are on the crystal's structure and ground state.", "r²SCAN can give a metal moments that are too large, or that the real one lacks, and can choose the wrong order."], "caution": "The crystal's structure or ground state is in some doubt; see the notes after the results.", "values": {"plasma_frequency_eV": 2.86, "rms_fermi_velocity_1e5_m_per_s": 4.1, "resistivity_times_mean_free_path_1e-16_ohm_m2": 26.2, "lowest_plasma_frequency_eV": 1.76, "highest_plasma_frequency_eV": 3.83, "resistivity_times_mean_free_path_along_best_axis_1e-16_ohm_m2": 14.3, "resistivity_times_mean_free_path_along_worst_axis_1e-16_ohm_m2": 69.6, "spin_polarisation_of_current_percent": 19}, "structure": {"cell": {"a": 4.163, "b": 26.423, "c": 4.482}, "sites": [["La", "4c", 0, 0.0732, 0.25], ["La", "4c", 0, 0.7043, 0.25], ["Ga", "4c", 0, 0.3828, 0.25], ["Ga", "4c", 0, 0.4773, 0.25], ["Si", "4c", 0, 0.8295, 0.25]], "relaxed_in": "r²SCAN", "starting_structure": "a calculated one from the Open Quantum Materials Database"}, "ground_state": {"method": "r²SCAN", "program": "dft", "energy_above_hull_meV_per_atom": 9, "magnetic_order": "ferromagnetic", "kind_of_order_is_decided_in_this_method": false}, "notes_on_the_results": {"notes": ["The plasma frequency is 3.83 eV along a, 2.61 along c and 1.76 along b, with a root mean square of 2.86.", "The resistivity times λ is 14.3 × 10⁻¹⁶ Ω m² along a, 33.1 along c and 69.6 along b, with a harmonic mean of 26.2.", "The mean plasma frequency is 2.21 eV for the majority spin and 1.82 eV for the minority spin, which add in squares. In these sums the two spins have 0.27 and 0.19 states per eV and atom, with root-mean-square velocities of 4.11 and 4.08 × 10⁵ m/s. With one relaxation time, the current's spin polarisation is 19%, in favour of the majority spin.", "The remaining notes are on the crystal's structure and ground state.", "The magnetic order is undecided, since the lowest states are too close to rank with confidence."]}, "run_times": {"this_property": ["r²SCAN single point with band energies, 5 runs (10 atoms, 480 k-points, spin-polarised): from 33 s (bands at 85 k-points) to 75 s (bands at 320 k-points) on 16 vCPUs (AMD EPYC), summing to 5.3 min.", "BoltzTraP2, band interpolation and Boltzmann transport, 3 runs (10 atoms, 12 bands): from 4 s (85 irreducible k-points) to 4 s (440 irreducible k-points) on 4 vCPUs (AMD EPYC), summing to 12 s.", "Together these used 85 vCPU-minutes."]}}